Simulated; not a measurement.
{"formula": "Fe3Co2", "space_group": "R-3m", "property": "orbital make-up of the electronic states", "method": {"name": "r²SCAN, with Löwdin's projections of the states", "program": "our DFT code", "known_error": "In our tests on 61 crystals, our DFT code and VASP agreed within 0.05 eV on a centre and 1 point on a share nine times in ten, but another choice of orbitals often changes a share by 10 to 60% of itself, and typically moves a centre by 0.1 eV, or by 0.3 for an early metal's d and 0.7 for a metal's p."}, "notes": ["Our DFT code projects the states on free atoms' orbitals, made orthogonal by Löwdin's method, and our own script averages over energy, so counts and shares are approximate.", "A shell's centre is the mean energy of the middle 80% of its filled states, over all its element's atoms, and its marks are the means around their 10% and 90% points. Its count includes its share of the bonds, so a formally empty shell has one too.", "Energies are from the Fermi level, and states are counted down to −12 eV. A shell may have gaps between its marks, so its centre is a mean and needn't be a level. Weight in a distant band can pull a mark far out, and the centre too.", "Densities of states are of both spins, and are converged to about 5%, except beside narrow peaks and in dips. Those at the Fermi level are averaged over about 0.1 eV, so beside a steep edge they take in its tail.", "The rest of the states lies in shells that aren't named, such as most elements' outer s, or in no orbital, as between the atoms. Most metals' empty p shells aren't projected on, so their neighbours' counts and shares take in part of that weight.", "The remaining notes are on the crystal's structure and ground state.", "r²SCAN puts the magnetic metals Cr, Fe and Co too low in energy beside many of their compounds, so one that has been made can seem unstable, most of all where that element is among its competing phases.", "r²SCAN can give a metal moments that are too large, or that the real one lacks, and can choose the wrong order."], "caution": "The crystal's structure or ground state is in some doubt; see the notes after the results.", "values": {"filled_shells": {"Fe 3d": {"electrons_per_atom": 6.7, "centre_eV": -2.99, "lower_mark_eV": -5.1, "upper_mark_eV": -1.2}, "Co 3d": {"electrons_per_atom": 7.7, "centre_eV": -2.94, "lower_mark_eV": -5.0, "upper_mark_eV": -1.5}}, "states_at_the_fermi_level_per_eV_per_atom": 0.42, "mean_states_per_eV_per_atom_in_ranges_from_the_fermi_level": {"−1.5 to 0 eV": 0.66, "−0.3 to 0 eV": 0.37, "0 to 0.3 eV": 0.47, "0 to 1.5 eV": 0.89}, "shares_at_the_fermi_level_percent": {"Fe 3d": 52, "Co 3d": 27, "the rest": 21}, "states_at_the_fermi_level_per_eV_per_atom_of_its_element": {"Fe 3d": 0.37, "Co 3d": 0.28}}, "structure": {"cell": {"a": 4.015, "c": 12.312}, "sites": [["Fe", "3a", 0, 0, 0], ["Fe", "6c", 0, 0, 0.2031], ["Co", "6c", 0, 0, 0.4005]], "relaxed_in": "r²SCAN", "starting_structure": "a calculated one from the Alexandria database"}, "ground_state": {"method": "r²SCAN", "program": "our DFT code", "energy_above_hull_meV_per_atom": 33, "magnetic_order": "ferromagnetic"}, "notes_on_the_results": {"notes": ["Within 1.5 eV of the Fermi level the density of states, per eV and atom and averaged over about 0.1 eV, is highest (1.71) at the lower end of that range. Within 1.5 eV of the Fermi level it is lowest (0.34) at −0.35 eV.", "The remaining notes are on the crystal's structure and ground state.", "Another structure of this formula, one from Alexandria in space group I4/mmm, lies 30 meV per atom below the crystal."]}, "run_times": {"this_property": ["Our DFT code, r²SCAN single point with density of states (5 atoms, 11×11×11 k-mesh, 20×20×20 k-mesh for the density of states, spin-polarised): 31 s on 16 vCPUs (AMD EPYC)."]}}